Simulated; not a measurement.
{"formula": "Rb3NaRu2O8", "space_group": "P-3m1", "property": "refractive index and optical absorption", "method": {"name": "r²SCAN by independent particles, moved to HSE06's gap, without excitons, local fields, phonons or spin–orbit coupling", "program": "dft", "known_error": "We have no test on magnets, and in our tests on 54 other crystals with direct gaps over 1.2 eV, it missed the refractive index measured below the gap by 3% on average."}, "notes": ["The onsets share the error of HSE06's gap. In our one test on a magnet of a 4d or 5d metal HSE06's gap was about 2 eV wider than the measured one, and in 44 magnetic insulators of 3d metals it missed by 0.7 eV on average.", "The remaining notes are on the crystal's structure and ground state.", "r²SCAN can choose the wrong magnetic order, or give one to a crystal that really has none."], "caution": "Some of these results are doubtful; see the notes after them.", "values": {"refractive_index_at_long_wavelengths": 1.89, "electronic_permittivity": 3.56, "refractive_index_at_589_nm": 1.97, "refractive_index_at_589_nm_by_polarisation": {"across c": 1.95, "along c": 2.01}, "birefringence_at_long_wavelengths": 0.067, "birefringence_at_589_nm": 0.067, "abbe_number": null, "onset_of_direct_absorption_at_1_per_μm_eV": 2.63, "onset_above_band_gap_eV": 0.05, "onset_of_direct_absorption_at_10_per_μm_eV": 2.82, "direct_absorption_at_589_nm_per_μm": 0, "efficiency_of_an_ideal_solar_cell_0.5_μm_thick_by_direct_absorption_percent": 7.7}, "structure": {"cell": {"a": 6.053, "c": 7.913}, "sites": [["Rb", "1a", 0, 0, 0], ["Rb", "2d", "1/3", "2/3", 0.3469], ["Na", "1b", 0, 0, 0.5], ["Ru", "2d", "1/3", "2/3", 0.7821], ["O", "2d", "1/3", "2/3", 1.0025], ["O", "6i", 0.1771, 0.8229, 0.6935]], "relaxed_in": "r²SCAN", "starting_structure": "a calculated one from the Materials Project"}, "ground_state": {"method": "r²SCAN", "program": "dft", "energy_above_hull_meV_per_atom": 1, "magnetic_order": "antiferromagnetic"}, "notes_on_the_results": {"notes": ["Every transition is moved up by 1.33 eV, which makes the least direct gap 2.63 eV, as in HSE06. The band gap in HSE06 is 2.58 eV, and without phonons nothing is absorbed between the two.", "The transition across r²SCAN's least direct gap is weak: its Kane energy 2|p|²/m is 0.04 eV, as a mean over polarisations (0.06 across c and 0.00 along c). No transition at that point up to 3.0 eV higher has a mean Kane energy of 1 eV.", "The polarisations' onsets lie close together: their spread, from where one reaches 1 per μm to where all do, is 0.03 eV.", "Up to 10 eV, the mean ε₂, smoothed, has 8 peaks, of which the lowest in energy and the most prominent are 0.96 at 2.8 eV, 4.8 at 5.0 eV, 5.4 at 6.5 eV and 4.2 at 8.0 eV.", "The mean index rises by 0.1294 from 656 to 486 nm, for an Abbe number of 7.5, which doesn't count, since the crystal absorbs at or near those wavelengths.", "Sunlight (AM1.5G) offers 5.3 mA/cm² above the band gap of 2.58 eV, of which a film 500 nm thick on a mirror, with no reflection at its front, absorbs 3.7 by direct transitions. With only the radiative loss of a perfect absorber with that gap, a film's efficiency would be 7.7%. That is as uncertain as the absorption near the edge.", "The shift exceeds the gap that it corrects, so the strength of the absorption near the edge is uncertain. Where that absorption is strong, the index is uncertain too, even at long wavelengths. In a magnet one shift for all transitions is crude, and those within an ion's own shell, which colour many such crystals, are missing.", "The order of its spins splits polarisations that the given structure makes alike, so the spread of the onsets is unsure, and the birefringence may owe something to that order.", "The remaining notes are on the crystal's structure and ground state.", "Without a U, the gap in r²SCAN of a compound with moments on an open d shell can be several times too narrow.", "The ground state leaves out spin–orbit coupling, which is strong on Ru, and can change or remove the moments, and with them the order and any gap."]}, "run_times": {"this_property": ["HSE06 single point with band energies (28 atoms, 18 k-points, bands at 8 k-points, spin-polarised): 73 s on 16 vCPUs (AMD EPYC).", "r²SCAN single point with independent-particle optics (28 atoms, 72 k-points, 120 empty bands, spin-polarised): 45 min on 16 vCPUs (Intel Xeon).", "r²SCAN single point with independent-particle optics (28 atoms, 72 k-points, 1 k-point for the optics, 58 empty bands, spin-polarised): 1.7 min on 4 vCPUs (AMD EPYC 9R45).", "Together these used 13 vCPU-hours."]}}